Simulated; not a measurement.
{"formula": "HfTi7N8", "space_group": "Fm-3m", "property": "dilute substitutional solute", "of": {"solute": "Si"}, "method": {"name": "r²SCAN supercell, relaxed in a fixed cell and corrected for its strain", "program": "dft", "known_error": "In pure non-magnetic metals, plain r²SCAN missed 22 measured heats of solution by 0.13 eV on average and up to 0.5, 32 changes of volume by 0.6 Å³ and up to 3.8, with transition metals' the worst, and 18 bindings with a vacancy by 0.07 eV and up to 0.2, and all three heats at saturation were 0.3 to 0.7 eV too high; no compound was checked."}, "notes": ["One atom of Si took the place of one of Hf or Ti or N in a supercell of 96 atoms that repeats every 10.5 Å, and the atoms were relaxed in the fixed cell. Each of five unlike sites was calculated.", "No site between the atoms was calculated. Each relaxation kept its starting symmetry, so a lower form with less would have been missed. Zero-point motion and the entropy of vibrations are left out.", "An element's sites are numbered in the order in which the structure lists them.", "The values leave out spin–orbit coupling."], "caution": "Some of these results are doubtful; see the notes after them.", "values": {"replaces": "Hf", "heat_of_solution_from_its_element_eV": 1.6, "chemical_potential_of_the_replaced_atom_for_that_heat_from_its_element_eV": -2.08, "heat_of_solution_at_saturation_eV": 2.11, "change_of_volume_Å3_per_solute_atom": -7.3}, "structure": {"cell": {"a": 8.554}, "sites": [["Hf", "4a", 0, 0, 0], ["Ti", "4b", 0.5, 0.5, 0.5], ["Ti", "24d", 0, 0.25, 0.25], ["N", "8c", 0.25, 0.25, 0.25], ["N", "24e", 0.254, 0, 0]], "relaxed_in": "r²SCAN", "starting_structure": "an ordered model of a disordered alloy, made by putting other elements into a structure from the Materials Project or the Crystallography Open Database and relaxing it with the learned potential PET-OMat"}, "ground_state": {"method": "r²SCAN", "program": "dft", "energy_above_hull_meV_per_atom": 19, "magnetic_order": "none"}, "notes_on_the_results": {"notes": ["Its heat of solution on Hf is 1.60 eV, counted from Si (space group Fd-3m). That is for the growth of the host that favours the solute most, with a chemical potential, counted from the element at 0 K, of −2.08 eV for Hf, in equilibrium with solid TiN from the Materials Project and solid Hf₁₁N₁₂ from OQMD. It would be 1.69 eV on Ti1, 1.92 eV on Ti2, 3.30 eV on N1 and 4.07 eV on N2, in the growth that favours each. So those differences aren't site preferences. In a growth in which the host is poorest in Hf, the Si prefers the site of Hf to that of Ti1 by 0.09 eV. In a growth in which the host is poorest in Ti, the Si prefers the site of Hf to that of Ti1 by 0.09 eV. In a growth in which the host is poorest in N, the Si prefers the site of Hf to that of Ti1 by 0.09 eV. At saturation the heat on Hf is 2.11 eV, with chemical potentials, counted from the elements at 0 K, of −0.07 eV for Si and −1.64 eV for Hf, in equilibrium with solid TiN from the Materials Project, solid HfSi from the Materials Project and solid Si₃N₄ from the Materials Project. The higher that is, the less dissolves.", "Relaxing moves the nearest atoms: 6 N by 0.22 Å inwards on average. By the cell's stress and the host's bulk modulus, each atom of Si would shrink the crystal by 7.3 Å³, or 74% of a mean atom's volume. For the fixed cell's strain, 0.03 eV has been taken off its energy there. For so large a misfit, larger cells changed the heats by up to 0.2 eV in our tests. No moment was put on the solute."]}, "run_times": {"this_property": ["Choice of a supercell: 2 s on 16 vCPUs (Intel Xeon).", "r²SCAN single point, 3 runs (16 atoms, 1,080 k-points): 61 to 87 s each on 4 vCPUs (AMD EPYC), summing to 3.6 min.", "r²SCAN single point, 10 runs (96 atoms): from 66 s (3×3×3 k-mesh, spin-polarised) to 7.0 min (180 k-points) on 16 vCPUs (AMD EPYC), summing to 30 min.", "r²SCAN relaxation in a fixed cell, 10 runs (96 atoms, 3×3×3 k-mesh): from 51 s (4 steps) to 2.6 min (6 steps) on 16 vCPUs (AMD EPYC), summing to 16 min.", "Together these used 12 vCPU-hours.", "Its runs, timed or not, include those on the perfect crystal, but not any shared ones behind its elements' energies and its competing phases."]}}